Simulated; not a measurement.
{"material": "amorphous Hf₀.₈Al₀.₂O₁.₉ on Si₃Ge", "family": "amorphous insulators on silicon, germanium and other cubic channels", "design": {"channel": "Si3Ge", "host": "Hf", "guest": "Al", "share": 0.2, "nitrogen": 0}, "what": "one periodic stack of amorphous Hf₀.₈Al₀.₂O₁.₉ and Si₃Ge(001), with two interfaces", "formula": "Al8Hf32Ge24O92Si64", "method": "A stack is periodic, with two abrupt interfaces on Si₃Ge(001), and has no native oxide, interlayer, hydrogen or fixed charge. The insulator has just enough extra anions to take the electrons of the faces' cut bonds. The channel is an unstrained, ordered cell of eight atoms, and not a random alloy. The insulator was melted and quenched between the faces by the learned potential PET-MAD, with every mass set to 25 u, under restraints that keep the channel whole, its back bonds free of anions, the anions apart and the film unpolarised. Then r²SCAN relaxed it for up to about eight steps at one k-point, with the channel's inner planes held, and lined up the two sides by the potentials at their atoms. The insulator's edges are medians over 6 cells of the glass alone, which PET-MAD quenched and r²SCAN relaxed. They are from PBE0 with 1/ε∞ of exact exchange, in one snapshot of PET-MAD's zero-point and 300 K vibrations. The channel's edges are HSE06's at r²SCAN's lattice, with the valence edge raised as spin–orbit coupling raises r²SCAN's. The code is our DFT code, but for the channel's lattice and spin–orbit shift and the glass's ε∞, which are VASP's.", "check_against_measurements": {"summary": "This method failed its check, against internal photoemission from one group on 12 channels and photoemission from seven groups on silicon. Between channels, a change in the insulator's conduction edge over the channel's valence edge was 0.68 eV off (root mean square), where 0.5 was allowed and predicting no change gives 0.70. A change of insulator was 0.69 eV off for electrons, against 0.64, and 0.87 for holes, against 0.92. Without silica, both were about twice as far off as predicting no change. Against internal photoemission, the conduction edges of insulators other than silica lay 0.5 eV too low on silicon, on average, and 0.5 eV too high on germanium. Barriers for holes were 0.7 eV too high on average, and Al₂O₃'s and HfO₂'s on silicon 0.9 to 2.3 eV too high. Nine of the alloy channels weren't compared, SiGe among them. The channel's gap, which the barrier for electrons subtracts, is unchecked, as are the density, the permittivity and the bonds.", "properties": {}}, "caveats": ["The potential feels no long-range field, and it sets where the ions near the interface end up, and so the interface's dipole. Melting eight pairs again in r²SCAN moved their mean barriers by up to 0.7 eV, and the standard errors leave that out.", "A stack has a gap if r²SCAN gives it over 0.3 eV at its one k-point. The others are averaged in, and the mean is unsound if they are the majority.", "By our own rule, a cell is partly crystallised if its cations' strongest Bragg peak is over half a perfect crystal's. Glassy ones have 0.15 to 0.4 of it, and some lie between.", "The hybrid's gaps of these glasses can miss those of real films by about 2 eV either way. Silica's is 9.9 eV against a measured 8.9 (Afanas'ev and Stesmans, 2000)."], "against_photoemission": "This very pair wasn't compared. In the check's HfO₂ on Si, the insulator's conduction edge over the channel's valence edge is 0.65 eV below the median of 3 series of measurements (whose values span 0.1 eV), and the barrier for holes is 1.12 eV above the median of 6 series of measurements (whose values span 0.6 eV). In the check's Hf₀.₉Si₀.₁O₂ on Si, the insulator's conduction edge over the channel's valence edge is 0.25 eV below one group's measured value, and the barrier for holes is 0.63 eV above one group's measured value. This design may miss by another amount.", "this_stack": {"electron_barrier_ev": 1.84, "hole_barrier_ev": 3.635, "r2scan_gap_at_one_k_point_ev": 0.798}, "mean_of_all_stacks": {"electron_barrier_ev": 1.538, "hole_barrier_ev": 3.936, "percent_with_a_gap": 100.0}, "partly_crystallised": false, "strongest_bragg_peak_of_the_cations": 0.296, "mean_atom_of_the_channel_faces": {"bonds_to_insulator_anions": 2.0, "bonds_to_insulator_cations": 0.0, "bonds_along_the_face": 0.0, "share_with_under_four_bonds": 0.062}, "largest_force_left_ev_angstrom": 0.054, "quench_ps": 13.8, "structure_from_learned_potential": {"lattice_angstrom": [[10.99, 0.0, 0.0], [0.0, 10.99, 0.0], [0.0, 0.0, 29.977]], "sites_fractional": [["Si", 0.9675, 0.9803, 0.4668], ["Si", 0.3036, 0.2787, 0.4632], ["Si", 0.0271, 0.52, 0.4674], ["Si", 0.2461, 0.7124, 0.4659], ["Si", 0.5341, 0.0325, 0.4599], ["Si", 0.7498, 0.2233, 0.459], ["Si", 0.5067, 0.4854, 0.463], ["Si", 0.7857, 0.7754, 0.4411], ["Ge", 0.1333, 0.3717, 0.4207], ["Si", 0.3922, 0.1356, 0.4134], ["Ge", 0.1324, 0.8736, 0.4247], ["Si", 0.3852, 0.6185, 0.4158], ["Ge", 0.6354, 0.3687, 0.4155], ["Si", 0.8841, 0.1184, 0.4126], ["Ge", 0.6193, 0.8788, 0.4114], ["Si", 0.8946, 0.6162, 0.4127], ["Si", 0.0059, 0.2515, 0.3695], ["Ge", 0.2529, 0.0027, 0.3716], ["Si", 0.009, 0.7581, 0.369], ["Ge", 0.2521, 0.499, 0.3687], ["Si", 0.5074, 0.2554, 0.3657], ["Ge", 0.755, 0.003, 0.3649], ["Si", 0.4965, 0.7465, 0.3672], ["Ge", 0.7541, 0.5006, 0.3679], ["Si", 0.1236, 0.1264, 0.3208], ["Si", 0.3764, 0.3736, 0.3208], ["Si", 0.1236, 0.6264, 0.3208], ["Si", 0.3764, 0.8736, 0.3208], ["Si", 0.6236, 0.1264, 0.3208], ["Si", 0.8764, 0.3736, 0.3208], ["Si", 0.6236, 0.6264, 0.3208], ["Si", 0.8764, 0.8736, 0.3208], ["Si", 0.9986, 0.0014, 0.276], ["Si", 0.2514, 0.2486, 0.276], ["Si", 0.9986, 0.5014, 0.276], ["Si", 0.2514, 0.7486, 0.276], ["Si", 0.4986, 0.0014, 0.276], ["Si", 0.7514, 0.2486, 0.276], ["Si", 0.4986, 0.5014, 0.276], ["Si", 0.7514, 0.7486, 0.276], ["Ge", 0.1236, 0.3736, 0.2301], ["Si", 0.3764, 0.1264, 0.2301], ["Ge", 0.1236, 0.8736, 0.2301], ["Si", 0.3764, 0.6264, 0.2301], ["Ge", 0.6236, 0.3736, 0.2301], ["Si", 0.8764, 0.1264, 0.2301], ["Ge", 0.6236, 0.8736, 0.2301], ["Si", 0.8764, 0.6264, 0.2301], ["Si", 0.9986, 0.2486, 0.1833], ["Ge", 0.2514, 0.0014, 0.1833], ["Si", 0.9986, 0.7486, 0.1833], ["Ge", 0.2514, 0.5014, 0.1833], ["Si", 0.4986, 0.2486, 0.1833], ["Ge", 0.7514, 0.0014, 0.1833], ["Si", 0.4986, 0.7486, 0.1833], ["Ge", 0.7514, 0.5014, 0.1833], ["Si", 0.1236, 0.1264, 0.1375], ["Si", 0.3764, 0.3736, 0.1375], ["Si", 0.1236, 0.6264, 0.1375], ["Si", 0.3764, 0.8736, 0.1375], ["Si", 0.6236, 0.1264, 0.1375], ["Si", 0.8764, 0.3736, 0.1375], ["Si", 0.6236, 0.6264, 0.1375], ["Si", 0.8764, 0.8736, 0.1375], ["Si", 0.9995, 0.9994, 0.0921], ["Si", 0.2528, 0.2485, 0.0936], ["Si", 0.9951, 0.5028, 0.0922], ["Si", 0.2495, 0.7524, 0.0916], ["Si", 0.4971, 0.0037, 0.0927], ["Si", 0.7448, 0.2541, 0.0915], ["Si", 0.4902, 0.507, 0.0932], ["Si", 0.7575, 0.7443, 0.0941], ["Ge", 0.1237, 0.3729, 0.0503], ["Si", 0.3732, 0.1274, 0.0466], ["Ge", 0.1197, 0.8684, 0.0441], ["Si", 0.3767, 0.6358, 0.045], ["Ge", 0.604, 0.3759, 0.0478], ["Si", 0.8777, 0.1317, 0.0486], ["Ge", 0.6282, 0.8715, 0.0531], ["Si", 0.8755, 0.6265, 0.044], ["Si", 0.0159, 0.2384, 0.0044], ["Ge", 0.224, 0.0247, 0.0], ["Si", 0.0034, 0.7405, 0.9953], ["Ge", 0.2285, 0.5171, 0.0027], ["Si", 0.4948, 0.2432, 0.9986], ["Ge", 0.7776, 0.9742, 0.0069], ["Si", 0.5194, 0.7515, 0.0037], ["Ge", 0.7076, 0.5282, 0.0039], ["O", 0.816, 0.7885, 0.8673], ["Hf", 0.7187, 0.2687, 0.6205], ["Hf", 0.3571, 0.6015, 0.6231], ["O", 0.1336, 0.6195, 0.4796], ["Hf", 0.8052, 0.5464, 0.6363], ["Hf", 0.0156, 0.0969, 0.7664], ["O", 0.9188, 0.053, 0.6476], ["O", 0.4966, 0.6917, 0.7283], ["O", 0.6237, 0.9229, 0.7689], ["Al", 0.1527, 0.0565, 0.8763], ["Hf", 0.3209, 0.3447, 0.903], ["O", 0.4752, 0.8549, 0.8487], ["O", 0.1128, 0.1389, 0.9874], ["O", 0.4783, 0.9637, 0.5014], ["O", 0.9707, 0.4876, 0.6187], ["O", 0.743, 0.4599, 0.7538], ["O", 0.9251, 0.5498, 0.8027], ["O", 0.7016, 0.4212, 0.6704], ["O", 0.7271, 0.4544, 0.953], ["Hf", 0.4381, 0.6641, 0.8588], ["Hf", 0.5883, 0.5137, 0.7194], ["O", 0.7119, 0.0398, 0.8414], ["Hf", 0.3505, 0.0423, 0.7253], ["Hf", 0.9006, 0.0578, 0.5789], ["O", 0.9428, 0.2756, 0.8653], ["O", 0.5705, 0.8789, 0.5823], ["O", 0.7709, 0.211, 0.6799], ["O", 0.7295, 0.215, 0.9027], ["O", 0.0244, 0.2486, 0.7054], ["O", 0.8204, 0.8313, 0.7313], ["Hf", 0.3916, 0.903, 0.9124], ["O", 0.7076, 0.4356, 0.5864], ["O", 0.107, 0.6195, 0.9857], ["O", 0.4506, 0.2588, 0.8605], ["Hf", 0.5283, 0.0993, 0.8354], ["O", 0.8992, 0.6889, 0.6664], ["Hf", 0.1076, 0.5453, 0.8036], ["O", 0.3212, 0.7138, 0.8103], ["O", 0.9573, 0.4757, 0.5113], ["O", 0.2642, 0.9499, 0.859], ["Hf", 0.0913, 0.1033, 0.6655], ["O", 0.9683, 0.041, 0.5156], ["O", 0.9261, 0.4891, 0.7004], ["O", 0.536, 0.2223, 0.6333], ["Al", 0.3446, 0.89, 0.8116], ["O", 0.4044, 0.482, 0.8677], ["O", 0.0207, 0.981, 0.7138], ["Hf", 0.7732, 0.8833, 0.8041], ["O", 0.0586, 0.6505, 0.7411], ["O", 0.5874, 0.5362, 0.5042], ["O", 0.3092, 0.8723, 0.7519], ["O", 0.1905, 0.1338, 0.738], ["O", 0.7533, 0.9875, 0.9455], ["O", 0.2223, 0.2344, 0.6334], ["O", 0.336, 0.7935, 0.6101], ["Hf", 0.7936, 0.5987, 0.8483], ["Hf", 0.5522, 0.0253, 0.6233], ["O", 0.953, 0.3122, 0.9643], ["O", 0.0998, 0.3506, 0.7889], ["Hf", 0.1922, 0.3314, 0.7307], ["O", 0.7038, 0.8799, 0.6548], ["O", 0.7432, 0.4055, 0.8521], ["O", 0.3634, 0.2536, 0.7127], ["Al", 0.6471, 0.1013, 0.9303], ["O", 0.2594, 0.994, 0.9436], ["Hf", 0.7907, 0.2101, 0.8338], ["O", 0.9196, 0.5313, 0.8987], ["O", 0.3262, 0.742, 0.5094], ["O", 0.8716, 0.2164, 0.7734], ["Al", 0.231, 0.8391, 0.6504], ["O", 0.2602, 0.6952, 0.6815], ["O", 0.1984, 0.2136, 0.8898], ["O", 0.2749, 0.2052, 0.5079], ["O", 0.1746, 0.591, 0.6095], ["Hf", 0.8435, 0.3312, 0.7186], ["O", 0.1034, 0.1265, 0.8242], ["Hf", 0.3921, 0.3171, 0.6502], ["O", 0.7284, 0.6628, 0.5891], ["Hf", 0.841, 0.3636, 0.9163], ["Al", 0.0952, 0.2835, 0.8458], ["O", 0.8658, 0.8662, 0.4719], ["Hf", 0.5563, 0.4059, 0.8338], ["Hf", 0.9084, 0.881, 0.6704], ["O", 0.6095, 0.5919, 0.857], ["O", 0.645, 0.1239, 0.4755], ["Hf", 0.8977, 0.8852, 0.9167], ["O", 0.2475, 0.9895, 0.6702], ["O", 0.7068, 0.0931, 0.5959], ["O", 0.5047, 0.4754, 0.7774], ["O", 0.2521, 0.5095, 0.7594], ["O", 0.8278, 0.2706, 0.5003], ["O", 0.6015, 0.152, 0.9824], ["O", 0.8779, 0.2506, 0.5855], ["Hf", 0.3232, 0.6765, 0.7441], ["O", 0.0829, 0.0739, 0.5972], ["O", 0.7504, 0.6968, 0.7926], ["Hf", 0.3868, 0.8747, 0.5491], ["O", 0.2332, 0.9604, 0.54], ["O", 0.1479, 0.4351, 0.8651], ["O", 0.0178, 0.9976, 0.8991], ["O", 0.4034, 0.0459, 0.792], ["O", 0.4152, 0.3025, 0.9585], ["O", 0.1118, 0.6641, 0.8542], ["Hf", 0.2352, 0.1227, 0.564], ["Hf", 0.0728, 0.6148, 0.6692], ["O", 0.3971, 0.055, 0.5906], ["O", 0.4445, 0.4872, 0.6734], ["O", 0.4938, 0.612, 0.5849], ["O", 0.3288, 0.4225, 0.5996], ["O", 0.9234, 0.9733, 0.7997], ["O", 0.8942, 0.8642, 0.9885], ["O", 0.2343, 0.4751, 0.9439], ["O", 0.6122, 0.6506, 0.9832], ["O", 0.3984, 0.3888, 0.4778], ["O", 0.4742, 0.8546, 0.9696], ["O", 0.5007, 0.9754, 0.6883], ["O", 0.3526, 0.7225, 0.9102], ["Al", 0.7139, 0.82, 0.5978], ["O", 0.0915, 0.3064, 0.5548], ["Hf", 0.0936, 0.5814, 0.9103], ["Hf", 0.6266, 0.8288, 0.7136], ["Hf", 0.8618, 0.6306, 0.7412], ["O", 0.6998, 0.6466, 0.6978], ["O", 0.6226, 0.2395, 0.8068], ["O", 0.1705, 0.4402, 0.6773], ["Hf", 0.1408, 0.4057, 0.6061], ["Al", 0.6236, 0.5552, 0.5605], ["O", 0.5179, 0.0465, 0.9014], ["Al", 0.9362, 0.3317, 0.537], ["O", 0.8595, 0.8825, 0.5921], ["O", 0.076, 0.8091, 0.6513], ["O", 0.0033, 0.744, 0.9378]]}, "structure_after_r2scan": {"lattice_angstrom": [[10.99, 0.0, 0.0], [0.0, 10.99, 0.0], [0.0, 0.0, 29.977]], "sites_fractional": [["Si", 0.9672, 0.9876, 0.4641], ["Si", 0.2983, 0.2797, 0.4599], ["Si", 0.0254, 0.5189, 0.4646], ["Si", 0.2402, 0.7148, 0.4618], ["Si", 0.5297, 0.032, 0.4581], ["Si", 0.7427, 0.2237, 0.4547], ["Si", 0.4984, 0.4881, 0.4594], ["Si", 0.7855, 0.7806, 0.4403], ["Ge", 0.1293, 0.3704, 0.4191], ["Si", 0.3892, 0.1356, 0.4124], ["Ge", 0.1297, 0.8773, 0.4238], ["Si", 0.3807, 0.6216, 0.4137], ["Ge", 0.6302, 0.3716, 0.414], ["Si", 0.8806, 0.1205, 0.4105], ["Ge", 0.6149, 0.8765, 0.4117], ["Si", 0.8908, 0.6179, 0.4126], ["Si", 0.0042, 0.2513, 0.3679], ["Ge", 0.2525, 0.0028, 0.3704], ["Si", 0.008, 0.7582, 0.3686], ["Ge", 0.2506, 0.4982, 0.3675], ["Si", 0.5056, 0.2544, 0.3648], ["Ge", 0.7531, 0.0002, 0.3645], ["Si", 0.4957, 0.7462, 0.366], ["Ge", 0.7533, 0.5013, 0.367], ["Si", 0.1236, 0.1264, 0.3208], ["Si", 0.3764, 0.3736, 0.3208], ["Si", 0.1236, 0.6264, 0.3208], ["Si", 0.3764, 0.8736, 0.3208], ["Si", 0.6236, 0.1264, 0.3208], ["Si", 0.8764, 0.3736, 0.3208], ["Si", 0.6236, 0.6264, 0.3208], ["Si", 0.8764, 0.8736, 0.3208], ["Si", 0.9986, 0.0014, 0.276], ["Si", 0.2514, 0.2486, 0.276], ["Si", 0.9986, 0.5014, 0.276], ["Si", 0.2514, 0.7486, 0.276], ["Si", 0.4986, 0.0014, 0.276], ["Si", 0.7514, 0.2486, 0.276], ["Si", 0.4986, 0.5014, 0.276], ["Si", 0.7514, 0.7486, 0.276], ["Ge", 0.1236, 0.3736, 0.2301], ["Si", 0.3764, 0.1264, 0.2301], ["Ge", 0.1236, 0.8736, 0.2301], ["Si", 0.3764, 0.6264, 0.2301], ["Ge", 0.6236, 0.3736, 0.2301], ["Si", 0.8764, 0.1264, 0.2301], ["Ge", 0.6236, 0.8736, 0.2301], ["Si", 0.8764, 0.6264, 0.2301], ["Si", 0.9986, 0.2486, 0.1833], ["Ge", 0.2514, 0.0014, 0.1833], ["Si", 0.9986, 0.7486, 0.1833], ["Ge", 0.2514, 0.5014, 0.1833], ["Si", 0.4986, 0.2486, 0.1833], ["Ge", 0.7514, 0.0014, 0.1833], ["Si", 0.4986, 0.7486, 0.1833], ["Ge", 0.7514, 0.5014, 0.1833], ["Si", 0.1236, 0.1264, 0.1375], ["Si", 0.3764, 0.3736, 0.1375], ["Si", 0.1236, 0.6264, 0.1375], ["Si", 0.3764, 0.8736, 0.1375], ["Si", 0.6236, 0.1264, 0.1375], ["Si", 0.8764, 0.3736, 0.1375], ["Si", 0.6236, 0.6264, 0.1375], ["Si", 0.8764, 0.8736, 0.1375], ["Si", 0.9979, 0.0, 0.0915], ["Si", 0.2501, 0.2496, 0.0926], ["Si", 0.9939, 0.5031, 0.0917], ["Si", 0.2482, 0.7528, 0.0909], ["Si", 0.4946, 0.005, 0.0923], ["Si", 0.7433, 0.2545, 0.0912], ["Si", 0.4904, 0.5059, 0.0929], ["Si", 0.7552, 0.7458, 0.0935], ["Ge", 0.1175, 0.3709, 0.0481], ["Si", 0.3684, 0.1262, 0.0447], ["Ge", 0.1157, 0.8674, 0.0426], ["Si", 0.374, 0.633, 0.0442], ["Ge", 0.6027, 0.3755, 0.0462], ["Si", 0.8733, 0.1306, 0.0474], ["Ge", 0.6225, 0.8707, 0.0521], ["Si", 0.8709, 0.6244, 0.0431], ["Si", 0.0077, 0.2372, 0.0014], ["Ge", 0.2156, 0.0255, 0.9981], ["Si", 0.9967, 0.7381, 0.9946], ["Ge", 0.2238, 0.5162, 0.0017], ["Si", 0.4896, 0.2437, 0.9975], ["Ge", 0.7725, 0.9719, 0.0067], ["Si", 0.516, 0.7478, 0.0025], ["Ge", 0.7051, 0.5262, 0.0011], ["O", 0.8067, 0.7832, 0.8658], ["Hf", 0.704, 0.2679, 0.6172], ["Hf", 0.3368, 0.6001, 0.6193], ["O", 0.1315, 0.6188, 0.476], ["Hf", 0.7853, 0.5477, 0.6341], ["Hf", 0.0047, 0.1134, 0.7649], ["O", 0.9056, 0.0417, 0.6448], ["O", 0.4764, 0.6868, 0.7251], ["O", 0.6036, 0.906, 0.768], ["Al", 0.1444, 0.0469, 0.8777], ["Hf", 0.3112, 0.3399, 0.9021], ["O", 0.4631, 0.8512, 0.849], ["O", 0.1067, 0.14, 0.9836], ["O", 0.4732, 0.9662, 0.5005], ["O", 0.9482, 0.482, 0.6159], ["O", 0.7292, 0.4633, 0.7511], ["O", 0.9153, 0.5456, 0.8009], ["O", 0.683, 0.4206, 0.6683], ["O", 0.7196, 0.4506, 0.9499], ["Hf", 0.4249, 0.6576, 0.8581], ["Hf", 0.5711, 0.5109, 0.7169], ["O", 0.6815, 0.015, 0.8447], ["Hf", 0.3362, 0.0371, 0.7245], ["Hf", 0.8889, 0.0536, 0.5758], ["O", 0.9294, 0.261, 0.8622], ["O", 0.5484, 0.8787, 0.5833], ["O", 0.7642, 0.2129, 0.6757], ["O", 0.7179, 0.2032, 0.8981], ["O", 0.0116, 0.2474, 0.7041], ["O", 0.8068, 0.8292, 0.7329], ["Hf", 0.3793, 0.896, 0.9123], ["O", 0.6879, 0.4363, 0.5842], ["O", 0.1039, 0.6202, 0.9834], ["O", 0.4385, 0.2555, 0.8588], ["Hf", 0.5105, 0.0931, 0.8371], ["O", 0.882, 0.6902, 0.663], ["Hf", 0.0951, 0.5317, 0.805], ["O", 0.3157, 0.7104, 0.8078], ["O", 0.9624, 0.4703, 0.5095], ["O", 0.2541, 0.9433, 0.8573], ["Hf", 0.0777, 0.0988, 0.6638], ["O", 0.9681, 0.0519, 0.5127], ["O", 0.9104, 0.4903, 0.6976], ["O", 0.5201, 0.2254, 0.6306], ["Al", 0.335, 0.8843, 0.8105], ["O", 0.3915, 0.4758, 0.8651], ["O", 1.0, 0.9872, 0.7161], ["Hf", 0.7522, 0.8776, 0.8039], ["O", 0.0432, 0.6527, 0.7375], ["O", 0.5774, 0.541, 0.5008], ["O", 0.2904, 0.8697, 0.7507], ["O", 0.1795, 0.1329, 0.7349], ["O", 0.7422, 0.9825, 0.9451], ["O", 0.2017, 0.2338, 0.6329], ["O", 0.3121, 0.7925, 0.6052], ["Hf", 0.7814, 0.5916, 0.8477], ["Hf", 0.5309, 0.0296, 0.6207], ["O", 0.9437, 0.3072, 0.9604], ["O", 0.0928, 0.3345, 0.7875], ["Hf", 0.1823, 0.3311, 0.728], ["O", 0.6995, 0.8743, 0.6536], ["O", 0.7304, 0.408, 0.8516], ["O", 0.3507, 0.2561, 0.7096], ["Al", 0.6355, 0.0955, 0.9293], ["O", 0.2414, 0.9889, 0.9402], ["Hf", 0.7863, 0.1717, 0.8312], ["O", 0.9115, 0.5235, 0.8961], ["O", 0.3192, 0.7453, 0.5058], ["O", 0.8591, 0.2324, 0.772], ["Al", 0.2138, 0.8374, 0.6474], ["O", 0.2456, 0.695, 0.6781], ["O", 0.1898, 0.2062, 0.888], ["O", 0.2678, 0.2103, 0.5054], ["O", 0.1522, 0.5895, 0.6073], ["Hf", 0.8288, 0.3331, 0.7166], ["O", 0.0925, 0.1134, 0.8232], ["Hf", 0.3746, 0.3171, 0.6471], ["O", 0.7078, 0.6642, 0.5874], ["Hf", 0.8277, 0.3541, 0.912], ["Al", 0.0841, 0.271, 0.8456], ["O", 0.866, 0.8739, 0.4691], ["Hf", 0.5483, 0.3978, 0.8322], ["Hf", 0.8937, 0.8794, 0.6739], ["O", 0.5949, 0.59, 0.8535], ["O", 0.6405, 0.124, 0.4727], ["Hf", 0.8839, 0.8789, 0.9162], ["O", 0.2322, 0.985, 0.6694], ["O", 0.6883, 0.0922, 0.5946], ["O", 0.4945, 0.4569, 0.7743], ["O", 0.2337, 0.508, 0.7577], ["O", 0.8197, 0.2769, 0.4952], ["O", 0.5986, 0.1563, 0.9806], ["O", 0.8607, 0.2464, 0.5806], ["Hf", 0.3024, 0.6768, 0.7419], ["O", 0.0712, 0.0633, 0.5961], ["O", 0.7388, 0.6906, 0.7921], ["Hf", 0.3703, 0.879, 0.5457], ["O", 0.2205, 0.9667, 0.5323], ["O", 0.133, 0.425, 0.8635], ["O", 0.0032, 0.9889, 0.8962], ["O", 0.3931, 0.0398, 0.7901], ["O", 0.4097, 0.3008, 0.9565], ["O", 0.1079, 0.6547, 0.8532], ["Hf", 0.2142, 0.1252, 0.5596], ["Hf", 0.0544, 0.6151, 0.6676], ["O", 0.3755, 0.0597, 0.5884], ["O", 0.4272, 0.4863, 0.6695], ["O", 0.4733, 0.6087, 0.5811], ["O", 0.306, 0.421, 0.5969], ["O", 0.8734, 0.0152, 0.7997], ["O", 0.8887, 0.8626, 0.9872], ["O", 0.2244, 0.4697, 0.9426], ["O", 0.6108, 0.6509, 0.9803], ["O", 0.3908, 0.3912, 0.4742], ["O", 0.4661, 0.85, 0.9685], ["O", 0.4864, 0.9716, 0.6859], ["O", 0.3409, 0.7153, 0.91], ["Al", 0.6961, 0.8227, 0.5953], ["O", 0.0797, 0.2937, 0.5541], ["Hf", 0.0826, 0.5763, 0.9105], ["Hf", 0.6098, 0.8231, 0.7108], ["Hf", 0.8474, 0.6267, 0.7406], ["O", 0.684, 0.6462, 0.6963], ["O", 0.6182, 0.2234, 0.8085], ["O", 0.1521, 0.4407, 0.6752], ["Hf", 0.1194, 0.4033, 0.605], ["Al", 0.6066, 0.5565, 0.5577], ["O", 0.4996, 0.0452, 0.9033], ["Al", 0.9282, 0.3259, 0.5332], ["O", 0.8316, 0.8859, 0.5781], ["O", 0.0586, 0.812, 0.6512], ["O", 0.99, 0.737, 0.9368]]}, "definitions": "The barrier for holes is the channel's valence edge less the insulator's, and that for electrons is the insulator's conduction edge less the channel's. By our own rule, the glass's valence edge passes over one filled level for every 20 anions, which in oxides usually puts it 0.2 to 0.7 eV under the highest, and with nitrogen can put it further. Its conduction edge passes over up to as many empty levels that are spread over fewer than ten atoms.", "run_times": ["r²SCAN and HSE06 on the channel's crystal in our DFT code (8 atoms): 120 s on 16 vCPUs (Intel Xeon).", "melt, quench and vibrations of the glass with PET-MAD, 6 runs (116 atoms): 1,861 to 2,797 s each on 4 vCPUs (AMD EPYC).", "r²SCAN relaxation of the glass in our DFT code, 6 runs (116 atoms): 190 to 754 s each on 16 vCPUs (AMD EPYC, Intel Xeon).", "levels of the glass in our DFT code, once with HSE06 and twice with dielectric-dependent PBE0, 6 runs (116 atoms): 586 to 992 s each on 16 vCPUs (AMD EPYC, Intel Xeon).", "melt and quench of the insulator on the channel with PET-MAD, 10 runs (220 atoms): 552 to 1,518 s each on 16 vCPUs (AMD EPYC, Intel Xeon).", "r²SCAN relaxation of the stack in our DFT code, 10 runs (220 atoms): 154 to 469 s each on 16 vCPUs (AMD EPYC, Intel Xeon)."]}